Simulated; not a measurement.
{"formula": "RhIrBi6", "space_group": "C2/m", "property": "Mössbauer parameters", "of": {"nucleus": "193Ir"}, "method": {"name": "r²SCAN+rVV10", "program": "dft", "known_error": "These runs use's own PAW data, which differ from the ground state's."}, "notes": ["Spin–orbit coupling is left out, which can move the gradients at and beside Ir and Bi. In our tests it moved some heavy elements' by next to nothing, and Bi's in Bi₂Se₃ by over half."], "structure": {"cell": {"a": 13.665, "b": 9.667, "c": 9.67, "beta": 134.97}, "sites": [["Rh", "4e", 0.25, 0.25, 0], ["Ir", "4f", 0.25, 0.25, 0.5], ["Bi", "4i", 0.1559, 0, 0.4924], ["Bi", "4i", 0.1577, 0, 0.8218], ["Bi", "8j", 0.0005, 0.3361, 0.8436], ["Bi", "8j", 0.164, 0.3431, 0.6647]], "relaxed_in": "r²SCAN+rVV10", "starting_structure": "a calculated one from the Alexandria database"}, "values": {"sites": {"Ir": {"isomer_shift_mm_per_s": -0.58, "quadrupole_splitting_mm_per_s": -0.12, "Vzz_1e21_V_per_m2": -0.76, "asymmetry": 0.62, "Vzz_axis": "at 48° to its shortest bond (to Bi)"}}}, "ground_state": {"method": "r²SCAN+rVV10", "program": "dft", "energy_above_hull_meV_per_atom": 0, "magnetic_order": "none"}, "notes_on_the_results": {"notes": ["The parameters are for atoms at rest. Velocities are for the γ ray of 73 keV. The splitting has the sign of eQVzz, for the ground level's tabulated quadrupole moment Q of +751 mb (Stone, IAEA, INDC(NDS)-0833, 2021).", "At Ir, a coarser mesh of k-points changes the quadrupole splitting by 0.02 mm/s.", "By Löwdin's projections in the DFT code, Ir's d orbitals hold 8.19 electrons, and dxy + dx²−y² − (dxz + dyz)/2 − dz² is −0.03, with z along the axis of Vzz. These counts move charge from anions to cations, so they compare only between sites with like neighbours, and to about 0.03 electron. A positive imbalance makes Vzz more positive, but uneven p orbitals, which aren't counted, often outweigh it.", "The isomer shift is against Ir metal, from the density at the nucleus by a straight line that is fitted to the measured shifts of 7 sites. So few sites make the known error itself unsure, and five of them are complex ions, which we calculated in salts of our own choice."]}, "run_times": {"this_property": ["r²SCAN+rVV10 single point with electric field gradients (16 atoms, 500 k-points): 32 s on 16 vCPUs (AMD EPYC).", "r²SCAN+rVV10 single point with electric field gradients on a coarser k-mesh as a check (16 atoms, 192 k-points): 4.0 min on 4 vCPUs (Intel Xeon).", "r²SCAN+rVV10 single point (16 atoms, 192 k-points): 46 s on 16 vCPUs (Intel Xeon).", "Together these used 37 vCPU-minutes."]}}